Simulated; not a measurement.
{"formula": "Y2Co17H3", "space_group": "R-3m", "property": "Bader charges", "method": {"name": "r²SCAN, with Bader's analysis of the density", "program": "our DFT code", "known_error": "In our tests on over 100 crystals, our DFT code's and VASP's mean charges of an element differed by 0.01 e in the median, and by about 0.3 e at most, in perchlorates, where our DFT code's match a calculation with all the electrons."}, "notes": ["Sites are numbered by element in the order of the structure's list, and are given only where an element's atoms differ by 0.05 e or more.", "A Bader charge is not an oxidation state: in a salt it's usually smaller, and in an alloy it also counts how the atoms share the space.", "Our own script averages the atoms' charges, and gives any maximum of the density on a bond between two like atoms of a non-metal or metalloid to those atoms.", "Electrons between the atoms, as in an electride, count as an atom's unless the density has a maximum there.", "The remaining notes are on the crystal's structure and ground state.", "r²SCAN can give a metal moments that are too large, or that the real one lacks, and can choose the wrong order.", "r²SCAN puts the magnetic metals Cr, Fe and Co too low in energy beside many of their compounds, so this crystal's energy above the hull may be too high."], "structure": {"cell": {"a": 8.334, "c": 12.073}, "sites": [["Y", "6c", 0, 0, 0.3461], ["Co", "6c", 0, 0, 0.0955], ["Co", "9d", 0.5, 0, 0.5], ["Co", "18f", 0.2818, 0, 0], ["Co", "18h", 0.1639, 0.8361, 0.1824], ["H", "9e", 0.5, 0, 0]], "relaxed_in": "r²SCAN", "starting_structure": "a calculated one from the Materials Project"}, "values": {"mean_charges_e": {"Y": 1.73, "Co": -0.13, "H": -0.42}, "charges_of_unlike_sites_e": {"Co1": 0.0, "Co2": -0.17, "Co3": -0.1, "Co4": -0.18}, "mean_basin_volumes_Å3": {"Y": 13.9, "Co": 11.9, "H": 4.0}}, "ground_state": {"method": "r²SCAN", "program": "our DFT code", "energy_above_hull_meV_per_atom": 90, "magnetic_order": "ferromagnetic"}, "run_times": {"this_property": ["Our DFT code, r²SCAN single point with Bader charges (22 atoms, 400 k-points, spin-polarised): 81 s on 16 vCPUs (AMD EPYC)."]}}